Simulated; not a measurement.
{"formula": "RhPd2Sn4", "space_group": "R-3m", "property": "Bader charges", "method": {"name": "r²SCAN, with Bader's analysis of the density", "program": "our DFT code", "known_error": "In our tests on over 100 crystals, our DFT code's and VASP's mean charges of an element differed by 0.01 e in the median, and by about 0.3 e at most, in perchlorates, where our DFT code's match a calculation with all the electrons."}, "notes": ["Sites are numbered by element in the order of the structure's list, and are given only where an element's atoms differ by 0.05 e or more.", "A Bader charge is not an oxidation state: in a salt it's usually smaller, and in an alloy it also counts how the atoms share the space.", "Our own script averages the atoms' charges, and gives any maximum of the density on a bond between two like atoms of a non-metal or metalloid to those atoms.", "Electrons between the atoms, as in an electride, count as an atom's unless the density has a maximum there.", "The values leave out spin–orbit coupling."], "values": {"mean_charges_e": {"Rh": -0.72, "Pd": -0.72, "Sn": 0.54}, "charges_of_unlike_sites_e": {"Sn1": 0.46, "Sn2": 0.61}, "mean_basin_volumes_Å3": {"Rh": 19.9, "Pd": 20.3, "Sn": 21.4}}, "structure": {"cell": {"a": 4.205, "c": 28.601}, "sites": [["Rh", "3a", 0, 0, 0], ["Pd", "6c", 0, 0, 0.0965], ["Sn", "6c", 0, 0, 0.1988], ["Sn", "6c", 0, 0, 0.3764]], "relaxed_in": "r²SCAN", "starting_structure": "a calculated one from the Alexandria database"}, "ground_state": {"method": "r²SCAN", "program": "our DFT code", "energy_above_hull_meV_per_atom": 61, "magnetic_order": "none"}, "run_times": {"this_property": ["Our DFT code, r²SCAN single point with Bader charges (7 atoms, 722 k-points): 19 s on 4 vCPUs (AMD EPYC)."]}}